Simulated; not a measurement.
{"formula": "Ba4HgI5", "space_group": "Immm", "property": "band gap", "method": {"name": "HSE06, without phonons or spin–orbit coupling, but for the values that name the coupling", "program": "dft", "known_error": "We have no test on such magnets, and in our tests on 44 magnetic insulators of 3d metals HSE06 missed the measured gap by 0.7 eV on average."}, "notes": ["Whether the gap is direct is judged in the zone of the magnetic cell, which is twice as large as the crystal's primitive cell and folds its bands.", "That is with the moments along c, and is only an estimate, since a magnet's band edges may be other states in the two methods.", "The remaining notes are on the crystal's structure and ground state.", "r²SCAN+rVV10 can choose the wrong magnetic order, or give one to a crystal that really has none."], "caution": "The crystal's structure or ground state is in some doubt; see the notes after the results.", "structure": {"cell": {"a": 5.075, "b": 9.355, "c": 19.995}, "sites": [["Ba", "4g", 0, 0.2571, 0], ["Ba", "4i", 0, 0, 0.3204], ["Hg", "2c", 0.5, 0.5, 0], ["I", "2b", 0, 0.5, 0.5], ["I", "8l", 0, 0.2371, 0.1713]], "relaxed_in": "r²SCAN+rVV10", "starting_structure": "a calculated one from the Alexandria database"}, "values": {"band_gap_eV": 0.51, "gap_type": "indirect", "least_direct_gap_eV": 0.54, "band_gap_with_spin_orbit_eV": 0.53, "sizes_of_the_largest_moments_within_atomic_spheres_μB": {"Hg": 0.44}}, "ground_state": {"method": "r²SCAN+rVV10", "program": "dft", "energy_above_hull_meV_per_atom": 72, "band_gap_eV": 0.29, "band_gap_with_spin_orbit_eV": 0.31, "magnetic_order": "antiferromagnetic"}, "notes_on_the_results": {"notes": ["The gap with spin–orbit coupling is HSE06's, plus the 0.02 eV that the coupling adds to the gap in r²SCAN+rVV10 on this structure.", "The coupling changes the ground state's gap by at most a third, and on average narrows its direct gaps by under a third of the least one, so the bands are taken not to be inverted by it.", "The remaining notes are on the crystal's structure and ground state.", "The crystal's relaxation began in space group C2/m with 10 atoms in the primitive cell, and ended within 0.03 Å of the higher symmetry of space group Immm.", "The ground state's band edges weren't searched for again with spin–orbit coupling, so its gap with that may be too wide."]}, "run_times": {"this_property": ["HSE06 single point with band energies, 2 runs (20 atoms, 8 k-points, spin-polarised): 94 s (bands at 4 k-points) and 2.7 min (bands at 7 k-points) on 32 vCPUs (Intel Xeon)."]}}